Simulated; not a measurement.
{"formula": "MgSnAs2", "space_group": "I-42d", "property": "point defect", "of": {"defect": "As vacancy"}, "method": {"name": "DD-RSH-CAM supercell at one k-point, with the atoms held where r²SCAN+rVV10 left them after a search in PBEsol, and corrected for its size", "program": "VASP 6.6.1, with our DFT code for the band gap and the permittivities, and pydefect 0.10.1 for the correction", "known_error": "Seven anion vacancies' levels were 0.2 eV from measured ones on average."}, "notes": ["Charges from +3 to −3 were calculated, in a supercell of 48 atoms whose images lie 11.3 Å apart. There, at one mean-value k-point, away from Γ, VASP relaxed 19 defect structures with PBEsol, and then, with r²SCAN+rVV10, the best at each charge that the defect held. A relaxation stops, often at its first step in the second functional, once it is predicted to gain under 4 meV more in the first or 8 meV in the second, and that gain is counted. One that runs out of steps may have up to 50 meV left. The size correction (after Kumagai and Oba) uses a static permittivity of 11.7 to 12.5 by axis.", "VASP then ran DD-RSH-CAM on four of the defect's structures and on the perfect cell, with the atoms held. Those are the states that were stable in r²SCAN or might become so, and the hybrid hasn't tested any other charge. The valence-band top is the perfect cell's highest level, moved by r²SCAN's step from its k-point to the true top, and the gap of 1.5 eV is DD-RSH-CAM's by our DFT code. These values leave out spin–orbit coupling, which narrows the ground state's gap by 0.07 eV. DD-RSH-CAM's share of exact exchange falls from 100% at short range to 10% at long range, which is the inverse of the crystal's electronic permittivity, and is half way between at 0.4 Å."], "caution": "The crystal's structure or ground state is in some doubt; see the notes after the results.", "structure": {"cell": {"a": 6.072, "c": 11.871}, "sites": [["Mg", "4a", 0, 0, 0], ["Sn", "4b", 0, 0, 0.5], ["As", "8d", 0.2499, 0.25, 0.125]], "relaxed_in": "r²SCAN+rVV10", "starting_structure": "a calculated one from the Materials Project"}, "values": {"host_band_gap_eV": 1.46, "stable_charges": [1, 0, -1], "transition_levels": [{"charges": "+1/0", "above_valence_band_eV": 0.7, "below_conduction_band_eV": 0.76}, {"charges": "0/-1", "above_valence_band_eV": 0.99, "below_conduction_band_eV": 0.47}]}, "ground_state": {"method": "r²SCAN+rVV10", "program": "our DFT code", "energy_above_hull_meV_per_atom": 0, "magnetic_order": "none"}, "notes_on_the_results": {"notes": ["As the Fermi level rises through the gap, the defect's charge goes from +1 to 0, then −1. (+1/0) lies 0.70 eV above the valence-band top and 0.76 eV below the conduction-band bottom. (0/−1) lies 0.99 eV above the valence-band top and 0.47 eV below the conduction-band bottom.", "Counting from the valence-band top, the study from r²SCAN+rVV10's energies, in HSE06's gap of 1.3 eV, has (+1/0) at 0.50 eV; (0/−1) at 0.77 eV. That puts (+1/0) 0.80 eV and (0/−1) 0.52 eV below HSE06's conduction-band bottom.", "At a charge of +1, its 2 nearest Mg (at first 2.61 Å away) move about 0.3 Å outwards, and its 2 nearest Sn (at first 2.61 Å away) move about 0.3 Å inwards. At a charge of 0, with one unpaired electron and 67% of the atoms' spin on two Sn and two As, its 2 nearest Mg (at first 2.61 Å away) move about 0.15 Å outwards, and its 2 nearest Sn (at first 2.61 Å away) move about 0.35 Å inwards. At a charge of −1, its 2 nearest Mg (at first 2.61 Å away) move by up to 0.3 Å inwards, and its 2 nearest Sn (at first 2.61 Å away) move about 0.35 Å inwards.", "The remaining notes are on the crystal's structure and ground state.", "At its size, the gap in r²SCAN+rVV10 is typically 20 to 40% too narrow, by our tests, and can be under half the real one."]}, "run_times": {"this_property": ["Our DFT code, r²SCAN DFPT permittivity and Born charges with their ground state (8 atoms, 5×5×5 k-mesh, 9×9×9 k-mesh for the density and further k-points of its own for the field's response): 2.4 min on 4 vCPUs (Intel Xeon 6975P-C).", "Our DFT code, RPA@r²SCAN dielectric matrix at one q-point with its ground state (8 atoms, 4 k-points, 913 empty bands, 150 eV screening cutoff): 28 s on 16 vCPUs (Intel Xeon).", "Our DFT code, DD-RSH-CAM single point (8 atoms, 75 k-points): 52 s on 16 vCPUs (Intel Xeon).", "Our DFT code, DD-RSH-CAM's screened stand-in single point with band energies (8 atoms, 75 k-points, bands at 2 k-points): 77 s on 16 vCPUs (AMD EPYC).", "Our DFT code, r²SCAN single point, 2 runs (8 atoms): 5 s (75 k-points) and 12 s (200 k-points) on 4 vCPUs.", "Our DFT code, r²SCAN single point with band energies, 3 runs (8 atoms): from 8 s (5×5×5 k-mesh, bands at 4 k-points) to 23 s (75 k-points, bands at 49 k-points) on 4 vCPUs, summing to 48 s.", "Our DFT code, HSE06 single point with band energies (8 atoms, 75 k-points, bands at 2 k-points): 52 s on 16 vCPUs (AMD EPYC).", "Our DFT code, r²SCAN DFPT Γ-point phonons, permittivity and Born charges with their ground state (8 atoms, 5×5×5 k-mesh, 9×9×9 k-mesh for the density and further k-points of its own for the field's response): 73 s on 16 vCPUs (AMD EPYC).", "pydefect, finite-size charge corrections, 29 runs: 2 to 3 s each on 4 vCPUs (AMD EPYC), summing to 67 s.", "Its runs, timed or not, include those on the perfect crystal, and the semilocal search for the defect's structures."]}}